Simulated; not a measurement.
{"formula": "Ca3InP", "space_group": "C2/m", "property": "relaxed structure and formation energy", "method": {"name": "r²SCAN+rVV10", "program": "dft"}, "notes": ["The hull is built from a list of measured and predicted phases of these elements, in the same method. Most of those were relaxed by a learned potential and then loosely by DFT, which in a few left the potential's cell as it was.", "The states at the Fermi level are averaged over about 0.1 eV.", "A label such as Ca1 counts that element's sites, in the structure's order.", "The formation energy is relative to fcc Ca, fcc In and black P (measured enthalpies usually start from red P or else from white P, which lies higher).", "Our list of phases has no other structure of this formula, so none was compared."], "values": {"formation_energy_eV_per_atom": -0.842, "energy_above_hull_meV_per_atom": 91, "cohesive_energy_eV_per_atom": 3.41, "band_gap_eV": 0.0, "states_at_fermi_level_per_eV_per_atom": 0.3, "unenhanced_sommerfeld_coefficient_mJ_per_K2_per_mol_of_atoms": 0.7, "density_g_per_cm3": 2.92, "volume_Å3_per_atom": 30.28, "magnetic_order": "none", "dimensions_of_bonding": 3, "is_polar": false, "nearest_neighbours_Å": {"Ca–P": 2.77, "In–In": 2.95}, "neighbours": {"Ca1": "2 P at 2.77 and 2.79 Å (93° apart) and 2 In at 3.47 Å", "Ca2": "1 P at 2.78 Å and 3 In (1 at 3.27 and 2 at 3.31 Å)", "Ca3": "3 P (1 at 2.81 and 2 at 2.85 Å) and 1 In at 3.46 Å [CaP₃, with angles of 88 and 168°]", "In": "1 In at 2.95 Å and 6 Ca at 3.27 to 3.47 Å", "P": "6 Ca at 2.77 to 2.85 Å [PCa₆ octahedron, angles 84 to 96°]"}, "shortest_distances_of_other_pairs_Å": {"Ca–Ca": 3.6}, "lowest_mixture_of_other_formulas": [{"formula": "Ca5P3", "space_group": "P6_3/mcm", "share_of_atoms": 0.533, "formation_energy_eV_per_atom": -1.28, "structure_is_by_analogy": true}, {"formula": "CaIn", "space_group": "I4/mmm", "share_of_atoms": 0.32, "formation_energy_eV_per_atom": -0.589, "structure_is_from": "the Materials Project"}, {"formula": "Ca8In3", "space_group": "P-1", "share_of_atoms": 0.147, "formation_energy_eV_per_atom": -0.42, "structure_is_from": "the Materials Project"}], "energy_above_that_mixture_meV_per_atom": 91}, "structure": {"cell": {"a": 12.682, "b": 5.657, "c": 8.959, "beta": 109.54}, "sites": [["Ca", "4i", 0.0942, 0, 0.2185], ["Ca", "4i", 0.1728, 0, 0.6434], ["Ca", "4i", 0.3665, 0, 0.1029], ["In", "4i", 0.4027, 0, 0.5549], ["P", "4i", 0.1357, 0, 0.9322]], "relaxed_in": "r²SCAN+rVV10", "before_relaxation": {"source": "a calculated one from the Alexandria database", "space_group": "C2/m", "cell": {"a": 12.724, "b": 5.688, "c": 9.065, "beta": 110.26}, "sites": [["Ca", "4i", 0.0968, 0, 0.2193], ["Ca", "4i", 0.1691, 0, 0.6455], ["Ca", "4i", 0.3669, 0, 0.1004], ["In", "4i", 0.4003, 0, 0.5543], ["P", "4i", 0.1346, 0, 0.9328]]}}, "notes_on_the_results": {"notes": ["DFT reaches this structure both by itself and after a learned potential has taken the relaxation's first steps. No distortion of lower symmetry was looked for, except any that an order of spins or orbitals brings, so the crystal may be unstable against one.", "Through its 2 P, Ca1 shares an edge with 1 Ca, and corners with 8 Ca (Ca–P–Ca 89 to 179°). Through its 1 P, Ca2 shares corners with 5 Ca (Ca–P–Ca 84 to 179°). Through its 3 P, Ca3 shares edges with 2 Ca, and corners with 11 Ca (Ca–P–Ca 84 to 176°). That count leaves out In.", "No moments survive from a start with parallel spins.", "Its electrons could fill whole bands, but these overlap the next by at least 0.78 eV."], "on_the_method": {"known_error": "On compounds with a large volume per atom in our tests, it missed measured formation enthalpies by 0.06 eV per atom and volumes by 1.7% on average. Its competing phases and elements may have used any of our builds. Put on one zero, their energies agreed within 0.13 meV per atom in nine of ten, but about one magnetic run in fifty ended in another state."}}, "run_times": {"relaxation_and_ground_state": ["The learned potential PET-MAD, first guess at the structure, which DFT may not use (10 atoms): 20 s on 4 vCPUs (Intel Xeon).", "r²SCAN+rVV10 single point, 3 runs (10 atoms): from 12 s (120 k-points, light settings) to 27 s (30 k-points, spin-polarised) on 4 vCPUs (AMD EPYC), summing to 60 s.", "r²SCAN+rVV10 single point, 2 runs (10 atoms): 9 s (120 k-points, spin-polarised, light settings) and 12 s (324 k-points) on 16 vCPUs (AMD EPYC).", "r²SCAN+rVV10 relaxation, 2 runs (10 atoms): 9 s (72 k-points, 4 steps) and 18 s (162 k-points, 8 steps) on 16 vCPUs (AMD EPYC).", "r²SCAN+rVV10 single point with band energies (10 atoms, 180 k-points, bands at 234 k-points): 16 s on 16 vCPUs (AMD EPYC).", "Together these used 22 vCPU-minutes."]}}